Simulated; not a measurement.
{"formula": "CsAgBr6", "space_group": "P-1", "property": "band gap", "method": {"name": "HSE06, without phonons or spin–orbit coupling, but for the values that name the coupling", "program": "dft", "known_error": "In our tests on 80 compounds of Cu or Ag, HSE06 missed the measured gap by 0.35 eV on average, and was usually too narrow."}, "notes": ["HSE06's band edges were sought on its k-mesh, at points where the ground state's bands lie at or near their edges, and where its own levels pointed to a narrower gap. So a place that symmetry doesn't fix is usually taken from those bands, and is only rough.", "Coordinates of k are in the reciprocal axes of the conventional cell."], "structure": {"cell": {"a": 6.073, "b": 6.944, "c": 7.036, "alpha": 96.92, "beta": 108.57, "gamma": 108.27}, "sites": [["Cs", "1a", 0, 0, 0], ["Ag", "1g", 1, 0.5, 0.5], ["Br", "2i", -0.2519, 0.3941, 0.715], ["Br", "2i", 0.2172, 0.1217, 0.554], ["Br", "2i", 0.3494, 0.7097, 0.8294]], "relaxed_in": "r²SCAN+rVV10", "starting_structure": "a calculated one from the Alexandria database"}, "values": {"band_gap_eV": 0.86, "gap_type": "indirect", "valence_top_at": "near k = (0.39, 0.01, −0.01)", "conduction_bottom_at": "zone-boundary point k = (0, 0.5, −0.5)", "least_direct_gap_eV": 1.03, "least_direct_gap_at": "zone-boundary point k = (0, 0.5, −0.5)", "band_gap_with_spin_orbit_eV": 0.85}, "ground_state": {"method": "r²SCAN+rVV10", "program": "dft", "energy_above_hull_meV_per_atom": 56, "band_gap_eV": 0.28, "magnetic_order": "none"}, "notes_on_the_results": {"notes": ["The gap with spin–orbit coupling is HSE06's, less the 0.01 eV that the coupling takes from the gap in r²SCAN on this structure."]}, "run_times": {"this_property": ["HSE06 single point with band energies (8 atoms, 72 k-points, bands at 9 k-points): 30 s on 32 vCPUs (Intel Xeon).", "HSE06 single point (8 atoms, 72 k-points): 16 s on 32 vCPUs (Intel Xeon).", "r²SCAN single point, 2 runs (8 atoms): 14 s (36 k-points) and 33 s (150 k-points) on 4 vCPUs (Intel Xeon).", "r²SCAN single point with band energies, 2 runs (8 atoms, 80 k-points): 9 s (bands at 90 k-points) and 12 s (bands at 279 k-points) on 16 vCPUs (Intel Xeon).", "r²SCAN single point with band energies (8 atoms, 80 k-points, bands at 30 k-points): 26 s on 4 vCPUs (Intel Xeon).", "r²SCAN+SOC single point with band energies (8 atoms, 72 k-points, with a search for the band edges over many further k-points): 15 s on 16 vCPUs (Intel Xeon).", "Together these used 39 vCPU-minutes.", "Of these, the runs added for a study of the band edges with spin–orbit coupling (methods run: r²SCAN, r²SCAN+SOC) used 14 vCPU-minutes.", "A calculation may also rest on runs that weren't added for it."]}}